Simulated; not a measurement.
{"formula": "CrRhGa2", "space_group": "Fm-3m", "property": "relaxed structure and formation energy", "method": {"name": "r²SCAN", "program": "dft", "known_error": "On magnetic metals in our tests, it missed measured formation enthalpies by 0.08 eV per atom and volumes by 2% on average. Its competing phases and elements may have used any of our builds. Put on one zero, their energies agreed within 0.13 meV per atom in nine of ten, but about one magnetic run in fifty ended in another state."}, "notes": ["A learned potential took the relaxation's first steps, and DFT finished it. No distortion of lower symmetry was looked for, except any that an order of spins or orbitals brings, so the crystal may be unstable against one.", "The hull is built from a list of measured and predicted phases of these elements, in the same method. Most of those were relaxed by a learned potential and then loosely by DFT, which in a few left the potential's cell as it was.", "In our tests the cohesive energies of 22 transition metals missed by 0.4 eV per atom on average, and a compound carries its elements' errors in proportion.", "The states at the Fermi level are averaged over about 0.1 eV.", "The formation energy is relative to antiferromagnetic bcc Cr, fcc Rh and α-Ga.", "Our list of phases has no other structure of this formula, so none was compared.", "r²SCAN puts the magnetic metals Cr, Fe and Co too low in energy beside many of their compounds, so one that has been made can seem unstable, most of all where that element is among its competing phases. In our tests, the formation energies of CoSb, Co₂P, Zr₂Co, HfCo₂, FeGe, FeSi and Cr₃Si lay about 0.1 to 0.2 eV per atom above measured ones, but those of Pt's alloys with Cr or Fe (CrPt₃, FePt, FePt₃ and Fe₃Pt) lay about as far below.", "r²SCAN can give a metal moments that are too large, or that the real one lacks, and can choose the wrong order."], "structure": {"cell": {"a": 6.066}, "sites": [["Cr", "4a", 0, 0, 0], ["Rh", "4b", 0.5, 0.5, 0.5], ["Ga", "8c", 0.25, 0.25, 0.25]], "relaxed_in": "r²SCAN", "before_relaxation": {"source": "a calculated one from the Alexandria database", "space_group": "Fm-3m", "cell": {"a": 6.101}, "sites": [["Cr", "4a", 0, 0, 0], ["Rh", "4b", 0.5, 0.5, 0.5], ["Ga", "8c", 0.25, 0.25, 0.25]]}}, "values": {"formation_energy_eV_per_atom": -0.409, "energy_above_hull_meV_per_atom": 37, "cohesive_energy_eV_per_atom": 4.06, "band_gap_eV": 0.0, "states_at_fermi_level_per_eV_per_atom": 0.47, "unenhanced_sommerfeld_coefficient_mJ_per_K2_per_mol_of_atoms": 1.11, "density_g_per_cm3": 8.76, "volume_Å3_per_atom": 13.95, "magnetic_order": "ferromagnetic", "kind_of_order_is_decided_in_this_method": true, "net_moment_μB_per_formula_unit": 3.33, "dimensions_of_bonding": 3, "is_polar": false, "nearest_neighbours_Å": {"Cr–Ga": 2.63, "Rh–Ga": 2.63}, "neighbours": {"Cr": "8 Ga at 2.63 Å and 6 Rh at 3.03 Å", "Rh": "8 Ga at 2.63 Å and 6 Cr at 3.03 Å", "Ga": "4 Cr at 2.63 Å, 4 Rh at 2.63 Å and 6 Ga at 3.03 Å"}, "lowest_mixture_of_other_formulas": [{"formula": "Rh3Ga5", "space_group": "P-1", "share_of_atoms": 0.667, "formation_energy_eV_per_atom": -0.633, "structure_is_from": "the Materials Project"}, {"formula": "Cr4Ga", "space_group": "I4/m", "share_of_atoms": 0.278, "formation_energy_eV_per_atom": -0.062, "structure_is_from": "Alexandria"}, {"formula": "CrGa", "space_group": "P4/mmm", "share_of_atoms": 0.056, "formation_energy_eV_per_atom": -0.126, "structure_is_by_analogy": true}], "energy_above_that_mixture_meV_per_atom": 37}, "run_times": {"relaxation_and_ground_state": ["The learned potential PET-OMat, first guess at the structure, which DFT may not use (4 atoms): 10 s on 4 vCPUs (AMD EPYC).", "r²SCAN single point, 5 runs (spin-polarised): from 5 s (4 atoms, 6×6×6 k-mesh) to 13 s (8 atoms, 512 k-points, light settings) on 4 vCPUs (Intel Xeon), summing to 42 s.", "r²SCAN single point, 4 runs (spin-polarised): from 8 s (8 atoms, 864 k-points) to 22 s (16 atoms, 432 k-points) on 16 vCPUs, summing to 55 s.", "r²SCAN relaxation (4 atoms, 9×9×9 k-mesh, spin-polarised, 4 steps): 8 s on 4 vCPUs (Intel Xeon).", "r²SCAN relaxation, 3 runs (spin-polarised, 5 steps): from 6 s (8 atoms, 392 k-points) to 29 s (16 atoms, 196 k-points) on 16 vCPUs, summing to 43 s.", "r²SCAN single point with band energies (4 atoms, 16×16×16 k-mesh, bands at 132 k-points, spin-polarised): 18 s on 4 vCPUs (Intel Xeon).", "Together these used 31 vCPU-minutes."]}}